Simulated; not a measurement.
{"formula": "ZnScInSe3", "space_group": "P2_1/m", "property": "Bader charges", "method": {"name": "r²SCAN+rVV10, with Bader's analysis of the density", "program": "our DFT code", "known_error": "In our tests on over 100 crystals, our DFT code's and VASP's mean charges of an element differed by 0.01 e in the median, and by about 0.3 e at most, in perchlorates, where our DFT code's match a calculation with all the electrons."}, "notes": ["Sites are numbered by element in the order of the structure's list, and are given only where an element's atoms differ by 0.05 e or more.", "A Bader charge is not an oxidation state: in a salt it's usually smaller, and in an alloy it also counts how the atoms share the space.", "Our own script averages the atoms' charges, and gives any maximum of the density on a bond between two like atoms of a non-metal or metalloid to those atoms."], "caution": "The crystal's structure or ground state is in some doubt; see the notes after the results.", "values": {"mean_charges_e": {"Zn": 0.74, "Sc": 1.79, "In": 0.67, "Se": -1.07}, "charges_of_unlike_sites_e": {"Se1": -1.06, "Se2": -1.19, "Se3": -0.95}, "mean_basin_volumes_Å3": {"Zn": 13.3, "Sc": 10.8, "In": 29.8, "Se": 32.1}}, "structure": {"cell": {"a": 7.894, "b": 3.909, "c": 10.412, "beta": 110.56}, "sites": [["Zn", "2e", 0.0724, 0.25, 0.1125], ["Sc", "2e", 0.6897, 0.25, 0.639], ["In", "2e", 0.2856, 0.25, 0.7892], ["Se", "2e", 0.0653, 0.25, 0.3425], ["Se", "2e", 0.5554, 0.25, 0.3678], ["Se", "2e", 0.7619, 0.25, 0.9283]], "relaxed_in": "r²SCAN+rVV10", "starting_structure": "a calculated one from the Open Quantum Materials Database"}, "ground_state": {"method": "r²SCAN+rVV10", "program": "our DFT code", "energy_above_hull_meV_per_atom": 85, "magnetic_order": "none"}, "notes_on_the_results": {"notes": ["The remaining notes are on the crystal's structure and ground state.", "At its size, the gap in r²SCAN+rVV10 is typically 20 to 40% too narrow, by our tests, and can be under half the real one."]}, "run_times": {"this_property": ["Our DFT code, r²SCAN+rVV10 single point with Bader charges (12 atoms, 120 k-points): 12 s on 16 vCPUs (AMD EPYC)."]}}